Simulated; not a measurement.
{"series": "infrared bands: on α-cristobalite SiO₂(101) with 4.9 single silanols per nm²: first ZrCl₄ binds at O–H and loses Cl as HCl; then H₂O replaces the grafted group's Cl with OH, releasing HCl (three times); and in this step HfL₄ binds at the grafted group's O–H and loses L as HL", "what_changes": "the ligand L", "about": "These values are gathered from the members' own records, and the series may have further members that aren't given here. A pair of members is compared in the methods that have both. The methods disagree on it if two put it in opposite orders, each by more than any stated margin, and it's otherwise too close to tell if one is within that margin. Signs are counted likewise. A percentage is null where the mean size is within the margin. Agreement between methods doesn't show that they're right.", "quantities": [{"quantity": "the harmonic wavenumber of the mean O–H stretch of OH on M, after the step, in cm⁻¹", "methods_and_checks": ["Plane-wave PAW DFT on slabs in VASP 6.6.1, with each method's force constants at its own minimum, for the atoms around the named group alone. In the quantity's name, M stands for an added group's central atom, A for one of the face's own atoms other than C, N, O or a chalcogen, and Hal for a halogen. A mean is over r²SCAN+rVV10's modes of that motion, by our code's assignment, whatever their phase or intensity, so neither it nor a highest mode need be where a member's band peaks. The other methods' modes are matched to those. Anharmonicity, which these values lack, lowers a stretch of H by about 4%, or more if it's hydrogen-bonded. Against 27 measured bands of groups on oxides and nitrides, mostly as powders or films, r²SCAN+rVV10's wavenumbers (with anharmonicity for stretches of H, and otherwise harmonic) are a median 1.5% off, or 27 cm⁻¹, with 11 too high. 25 are within 6%, and the worst is 9% off. Of 24 differences of 20 cm⁻¹ or more between like bands, 19 have the right sign, and their median error is 60%. 2 more measured bands couldn't be matched with a calculated one. 1 hadn't finished, and couldn't turn the verdict. That missed our marks, which were a median of 2.5%, nine in ten within 6%, four signs in five, and differences to 50%."], "members": [{"member": "Cl", "note": "Here it's the mean O–H stretch of OH on Zr. Its own record lists a doubt.", "r²SCAN+rVV10": 3845.0, "rev-vdW-DF2": 3720.0, "PBEsol": 3738.0}, {"member": "NMe₂", "note": "Here it's the mean O–H stretch of OH on Zr. Its own record lists a doubt.", "r²SCAN+rVV10": 3849.0, "rev-vdW-DF2": 3726.0}], "agreement": {"margin": 10.0, "all methods": {"on_each_member's_sign": {"agree": 2, "disagree": 0}, "on_each_pair's_order": {"agree": 0, "disagree": 0, "too_close_to_tell": 1}}, "rev-vdW-DF2 against r²SCAN+rVV10": {"on_each_member's_sign": {"agree": 2, "disagree": 0}, "on_each_pair's_order": {"agree": 0, "disagree": 0, "too_close_to_tell": 1}, "mean_difference": -124.0, "mean_absolute_difference_as_percent_of_the_mean_size": 3.2, "mean_absolute_difference_in_changes_between_members_as_percent_of_their_mean_size": null}}}, {"quantity": "the harmonic wavenumber of the mean O–H stretch of OH on two M, after the step, in cm⁻¹", "methods_and_checks": ["Plane-wave PAW DFT on slabs in VASP 6.6.1, with each method's force constants at its own minimum, for the atoms around the named group alone. In the quantity's name, M stands for an added group's central atom, A for one of the face's own atoms other than C, N, O or a chalcogen, and Hal for a halogen. A mean is over r²SCAN+rVV10's modes of that motion, by our code's assignment, whatever their phase or intensity, so neither it nor a highest mode need be where a member's band peaks. The other methods' modes are matched to those. Anharmonicity, which these values lack, lowers a stretch of H by about 4%, or more if it's hydrogen-bonded. Against 27 measured bands of groups on oxides and nitrides, mostly as powders or films, r²SCAN+rVV10's wavenumbers (with anharmonicity for stretches of H, and otherwise harmonic) are a median 1.5% off, or 27 cm⁻¹, with 11 too high. 25 are within 6%, and the worst is 9% off. Of 24 differences of 20 cm⁻¹ or more between like bands, 19 have the right sign, and their median error is 60%. 2 more measured bands couldn't be matched with a calculated one. 1 hadn't finished, and couldn't turn the verdict. That missed our marks, which were a median of 2.5%, nine in ten within 6%, four signs in five, and differences to 50%."], "members": [{"member": "Cl", "note": "Here it's the mean O–H stretch of OH on Hf and Zr. Its own record lists a doubt.", "r²SCAN+rVV10": 3796.0, "rev-vdW-DF2": 3665.0, "PBEsol": 3686.0}, {"member": "NMe₂", "note": "Here it's the mean O–H stretch of OH on Hf and Zr. Its own record lists a doubt.", "r²SCAN+rVV10": 3825.0, "rev-vdW-DF2": 3698.0}], "agreement": {"margin": 10.0, "all methods": {"on_each_member's_sign": {"agree": 2, "disagree": 0}, "on_each_pair's_order": {"agree": 1, "disagree": 0}}, "rev-vdW-DF2 against r²SCAN+rVV10": {"on_each_member's_sign": {"agree": 2, "disagree": 0}, "on_each_pair's_order": {"agree": 1, "disagree": 0}, "mean_difference": -129.0, "mean_absolute_difference_as_percent_of_the_mean_size": 3.4, "mean_absolute_difference_in_changes_between_members_as_percent_of_their_mean_size": 13.8}}}]}